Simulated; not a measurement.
{"series": "on hydroxylated monoclinic HfO₂(-111), with 2.3 terminal OH and 2.3 bridging OH per nm²: first M(NMe₂)₄ binds at O–H and loses NMe₂ as HNMe₂; and in this step H₂O replaces the grafted group's NMe₂ with OH, releasing HNMe₂", "what_changes": "the central atom M", "about": "These values are gathered from the members' own records, and the series may have further members that aren't given here. A pair of members is compared in the methods that have both. The methods disagree on it if two put it in opposite orders, each by more than any stated margin, and it's otherwise too close to tell if one is within that margin. Signs are counted likewise. A percentage is null where the mean size is within the margin. Agreement between methods doesn't show that they're right.", "quantities": [{"quantity": "the barrier from the lowest earlier minimum on the surface to the saddle, in eV", "methods_and_checks": ["Plane-wave PAW DFT on slabs in the DFT code, with no zero-point terms. A learned potential proposed the structures, r²SCAN+rVV10 converged them, and any other method is a single point on those. This sort of step missed our check against measurements. Against 4 measured apparent activation energies, of silanes with silica's OH and of water with Al–CH₃, with zero-point terms added, r²SCAN+rVV10 was off by 0.27 eV on average (31% of their mean size), and too low in 2. On the same structures the error was 0.26 eV (30%) in HSE06-D3(BJ), 0.28 eV (33%) in rev-vdW-DF2, 0.48 eV (56%) in RPBE. Of 5 differences over 0.3 eV between those cases, r²SCAN+rVV10 had the right sign in 3, and was off by 0.45 eV (55%) on average. One reference was measured in supercritical CO₂, and one is our slope through two measured rates. No barrier of a metal precursor, or on a nitride, was checked. As a rough test of energies, one molecule's ligand exchanges in r²SCAN+rVV10 released this share of a whole cycle's measured heat, which includes the film's condensation: 72% for Al₂O₃. RPBE has no dispersion term, so can put a state that dispersion binds, as it does a large adsorbed molecule, far too high. The methods' agreement is therefore also counted without it."], "members": [{"member": "Hf", "note": "Its own record lists a doubt. It counts from the gas bound at another site.", "r²SCAN+rVV10": 1.46, "HSE06-D3(BJ)": 1.45, "rev-vdW-DF2": 1.36, "RPBE": 1.24, "ωB97M-V": 1.54}, {"member": "Sn", "note": "Its own record lists a doubt. It counts from the gas bound at another site.", "r²SCAN+rVV10": 1.23, "HSE06-D3(BJ)": 1.33, "rev-vdW-DF2": 1.1, "RPBE": 0.68, "ωB97M-V": 1.33}, {"member": "Zr", "note": "Its own record lists a doubt. It counts from the gas bound at another site.", "r²SCAN+rVV10": 1.38, "HSE06-D3(BJ)": 1.4, "rev-vdW-DF2": 1.3, "RPBE": 1.2, "ωB97M-V": 1.47}], "agreement": {"margin": 0.03, "all methods but RPBE": {"on_each_member's_sign": {"agree": 3, "disagree": 0}, "on_each_pair's_order": {"agree": 3, "disagree": 0}}, "all methods": {"on_each_member's_sign": {"agree": 3, "disagree": 0}, "on_each_pair's_order": {"agree": 3, "disagree": 0}}, "HSE06-D3(BJ) against r²SCAN+rVV10": {"on_each_member's_sign": {"agree": 3, "disagree": 0}, "on_each_pair's_order": {"agree": 3, "disagree": 0}, "mean_difference": 0.0367, "mean_absolute_difference_as_percent_of_the_mean_size": 3.2, "mean_absolute_difference_in_changes_between_members_as_percent_of_their_mean_size": 47.8}, "rev-vdW-DF2 against r²SCAN+rVV10": {"on_each_member's_sign": {"agree": 3, "disagree": 0}, "on_each_pair's_order": {"agree": 3, "disagree": 0}, "mean_difference": -0.103, "mean_absolute_difference_as_percent_of_the_mean_size": 7.6, "mean_absolute_difference_in_changes_between_members_as_percent_of_their_mean_size": 21.7}, "ωB97M-V against r²SCAN+rVV10": {"on_each_member's_sign": {"agree": 3, "disagree": 0}, "on_each_pair's_order": {"agree": 3, "disagree": 0}, "mean_difference": 0.09, "mean_absolute_difference_as_percent_of_the_mean_size": 6.6, "mean_absolute_difference_in_changes_between_members_as_percent_of_their_mean_size": 8.7}, "RPBE against r²SCAN+rVV10": {"on_each_member's_sign": {"agree": 3, "disagree": 0}, "on_each_pair's_order": {"agree": 3, "disagree": 0}, "mean_difference": -0.317, "mean_absolute_difference_as_percent_of_the_mean_size": 23.3, "mean_absolute_difference_in_changes_between_members_as_percent_of_their_mean_size": 160.9}}}, {"quantity": "the largest rise on the whole way from the reactants to the products, any desorption included, in eV", "methods_and_checks": ["Plane-wave PAW DFT on slabs in the DFT code, with no zero-point terms. A learned potential proposed the structures, r²SCAN+rVV10 converged them, and any other method is a single point on those. This sort of step missed our check against measurements. Against 4 measured apparent activation energies, of silanes with silica's OH and of water with Al–CH₃, with zero-point terms added, r²SCAN+rVV10 was off by 0.27 eV on average (31% of their mean size), and too low in 2. On the same structures the error was 0.26 eV (30%) in HSE06-D3(BJ), 0.28 eV (33%) in rev-vdW-DF2, 0.48 eV (56%) in RPBE. Of 5 differences over 0.3 eV between those cases, r²SCAN+rVV10 had the right sign in 3, and was off by 0.45 eV (55%) on average. One reference was measured in supercritical CO₂, and one is our slope through two measured rates. No barrier of a metal precursor, or on a nitride, was checked. As a rough test of energies, one molecule's ligand exchanges in r²SCAN+rVV10 released this share of a whole cycle's measured heat, which includes the film's condensation: 72% for Al₂O₃. RPBE has no dispersion term, so can put a state that dispersion binds, as it does a large adsorbed molecule, far too high. The methods' agreement is therefore also counted without it."], "members": [{"member": "Hf", "note": "Its own record lists a doubt. It counts from the gas bound at another site.", "r²SCAN+rVV10": 1.46, "HSE06-D3(BJ)": 1.45, "rev-vdW-DF2": 1.36, "RPBE": 1.24, "ωB97M-V": 1.54}, {"member": "Sn", "note": "Its own record lists a doubt. It counts from the gas bound at another site.", "r²SCAN+rVV10": 1.23, "HSE06-D3(BJ)": 1.33, "rev-vdW-DF2": 1.1, "RPBE": 0.68, "ωB97M-V": 1.33}, {"member": "Zr", "note": "Its own record lists a doubt. It counts from the gas bound at another site.", "r²SCAN+rVV10": 1.38, "HSE06-D3(BJ)": 1.4, "rev-vdW-DF2": 1.3, "RPBE": 1.2, "ωB97M-V": 1.47}], "agreement": {"margin": 0.03, "all methods but RPBE": {"on_each_member's_sign": {"agree": 3, "disagree": 0}, "on_each_pair's_order": {"agree": 3, "disagree": 0}}, "all methods": {"on_each_member's_sign": {"agree": 3, "disagree": 0}, "on_each_pair's_order": {"agree": 3, "disagree": 0}}, "HSE06-D3(BJ) against r²SCAN+rVV10": {"on_each_member's_sign": {"agree": 3, "disagree": 0}, "on_each_pair's_order": {"agree": 3, "disagree": 0}, "mean_difference": 0.0367, "mean_absolute_difference_as_percent_of_the_mean_size": 3.2, "mean_absolute_difference_in_changes_between_members_as_percent_of_their_mean_size": 47.8}, "rev-vdW-DF2 against r²SCAN+rVV10": {"on_each_member's_sign": {"agree": 3, "disagree": 0}, "on_each_pair's_order": {"agree": 3, "disagree": 0}, "mean_difference": -0.103, "mean_absolute_difference_as_percent_of_the_mean_size": 7.6, "mean_absolute_difference_in_changes_between_members_as_percent_of_their_mean_size": 21.7}, "ωB97M-V against r²SCAN+rVV10": {"on_each_member's_sign": {"agree": 3, "disagree": 0}, "on_each_pair's_order": {"agree": 3, "disagree": 0}, "mean_difference": 0.09, "mean_absolute_difference_as_percent_of_the_mean_size": 6.6, "mean_absolute_difference_in_changes_between_members_as_percent_of_their_mean_size": 8.7}, "RPBE against r²SCAN+rVV10": {"on_each_member's_sign": {"agree": 3, "disagree": 0}, "on_each_pair's_order": {"agree": 3, "disagree": 0}, "mean_difference": -0.317, "mean_absolute_difference_as_percent_of_the_mean_size": 23.3, "mean_absolute_difference_in_changes_between_members_as_percent_of_their_mean_size": 160.9}}}, {"quantity": "the saddle's energy from the gas, in eV", "methods_and_checks": ["Plane-wave PAW DFT on slabs in the DFT code, with no zero-point terms. A learned potential proposed the structures, r²SCAN+rVV10 converged them, and any other method is a single point on those. This sort of step missed our check against measurements. Against 4 measured apparent activation energies, of silanes with silica's OH and of water with Al–CH₃, with zero-point terms added, r²SCAN+rVV10 was off by 0.27 eV on average (31% of their mean size), and too low in 2. On the same structures the error was 0.26 eV (30%) in HSE06-D3(BJ), 0.28 eV (33%) in rev-vdW-DF2, 0.48 eV (56%) in RPBE. Of 5 differences over 0.3 eV between those cases, r²SCAN+rVV10 had the right sign in 3, and was off by 0.45 eV (55%) on average. One reference was measured in supercritical CO₂, and one is our slope through two measured rates. No barrier of a metal precursor, or on a nitride, was checked. As a rough test of energies, one molecule's ligand exchanges in r²SCAN+rVV10 released this share of a whole cycle's measured heat, which includes the film's condensation: 72% for Al₂O₃. RPBE has no dispersion term, so can put a state that dispersion binds, as it does a large adsorbed molecule, far too high. The methods' agreement is therefore also counted without it."], "members": [{"member": "Hf", "note": "Its own record lists a doubt.", "r²SCAN+rVV10": 0.1, "HSE06-D3(BJ)": 0.19, "rev-vdW-DF2": 0.18, "RPBE": 0.63, "ωB97M-V": 0.19}, {"member": "Sn", "note": "Its own record lists a doubt.", "r²SCAN+rVV10": -0.14, "HSE06-D3(BJ)": 0.06, "rev-vdW-DF2": -0.1, "RPBE": 0.06, "ωB97M-V": -0.02}, {"member": "Zr", "note": "Its own record lists a doubt.", "r²SCAN+rVV10": 0.02, "HSE06-D3(BJ)": 0.15, "rev-vdW-DF2": 0.12, "RPBE": 0.59, "ωB97M-V": 0.13}], "agreement": {"margin": 0.03, "all methods but RPBE": {"on_each_member's_sign": {"agree": 1, "disagree": 1, "too_close_to_tell": 1}, "on_each_pair's_order": {"agree": 3, "disagree": 0}}, "all methods": {"on_each_member's_sign": {"agree": 1, "disagree": 1, "too_close_to_tell": 1}, "on_each_pair's_order": {"agree": 3, "disagree": 0}}, "HSE06-D3(BJ) against r²SCAN+rVV10": {"on_each_member's_sign": {"agree": 1, "disagree": 1, "too_close_to_tell": 1}, "on_each_pair's_order": {"agree": 3, "disagree": 0}, "mean_difference": 0.14, "mean_absolute_difference_as_percent_of_the_mean_size": 161.5, "mean_absolute_difference_in_changes_between_members_as_percent_of_their_mean_size": 45.8}, "rev-vdW-DF2 against r²SCAN+rVV10": {"on_each_member's_sign": {"agree": 2, "disagree": 0, "too_close_to_tell": 1}, "on_each_pair's_order": {"agree": 3, "disagree": 0}, "mean_difference": 0.0733, "mean_absolute_difference_as_percent_of_the_mean_size": 84.6, "mean_absolute_difference_in_changes_between_members_as_percent_of_their_mean_size": 25.0}, "ωB97M-V against r²SCAN+rVV10": {"on_each_member's_sign": {"agree": 1, "disagree": 0, "too_close_to_tell": 2}, "on_each_pair's_order": {"agree": 3, "disagree": 0}, "mean_difference": 0.107, "mean_absolute_difference_as_percent_of_the_mean_size": 123.1, "mean_absolute_difference_in_changes_between_members_as_percent_of_their_mean_size": 12.5}, "RPBE against r²SCAN+rVV10": {"on_each_member's_sign": {"agree": 1, "disagree": 1, "too_close_to_tell": 1}, "on_each_pair's_order": {"agree": 3, "disagree": 0}, "mean_difference": 0.433, "mean_absolute_difference_as_percent_of_the_mean_size": 500.0, "mean_absolute_difference_in_changes_between_members_as_percent_of_their_mean_size": 154.2}}}, {"quantity": "the adsorption energy, in eV", "methods_and_checks": ["Plane-wave PAW DFT on slabs in the DFT code, with no zero-point terms. A learned potential proposed the structures, r²SCAN+rVV10 converged them, and any other method is a single point on those. This sort of step missed our check against measurements. Against 4 measured apparent activation energies, of silanes with silica's OH and of water with Al–CH₃, with zero-point terms added, r²SCAN+rVV10 was off by 0.27 eV on average (31% of their mean size), and too low in 2. On the same structures the error was 0.26 eV (30%) in HSE06-D3(BJ), 0.28 eV (33%) in rev-vdW-DF2, 0.48 eV (56%) in RPBE. Of 5 differences over 0.3 eV between those cases, r²SCAN+rVV10 had the right sign in 3, and was off by 0.45 eV (55%) on average. One reference was measured in supercritical CO₂, and one is our slope through two measured rates. No barrier of a metal precursor, or on a nitride, was checked. As a rough test of energies, one molecule's ligand exchanges in r²SCAN+rVV10 released this share of a whole cycle's measured heat, which includes the film's condensation: 72% for Al₂O₃. RPBE has no dispersion term, so can put a state that dispersion binds, as it does a large adsorbed molecule, far too high. The methods' agreement is therefore also counted without it."], "members": [{"member": "Hf", "note": "Its own record lists a doubt.", "r²SCAN+rVV10": -1.36, "HSE06-D3(BJ)": -1.26, "rev-vdW-DF2": -1.18, "RPBE": -0.61, "ωB97M-V": -1.34}, {"member": "Sn", "note": "Its own record lists a doubt.", "r²SCAN+rVV10": -1.37, "HSE06-D3(BJ)": -1.27, "rev-vdW-DF2": -1.19, "RPBE": -0.62, "ωB97M-V": -1.35}, {"member": "Zr", "note": "Its own record lists a doubt.", "r²SCAN+rVV10": -1.36, "HSE06-D3(BJ)": -1.26, "rev-vdW-DF2": -1.18, "RPBE": -0.61, "ωB97M-V": -1.34}], "agreement": {"margin": 0.03, "all methods but RPBE": {"on_each_member's_sign": {"agree": 3, "disagree": 0}, "on_each_pair's_order": {"agree": 0, "disagree": 0, "too_close_to_tell": 3}}, "all methods": {"on_each_member's_sign": {"agree": 3, "disagree": 0}, "on_each_pair's_order": {"agree": 0, "disagree": 0, "too_close_to_tell": 3}}, "HSE06-D3(BJ) against r²SCAN+rVV10": {"on_each_member's_sign": {"agree": 3, "disagree": 0}, "on_each_pair's_order": {"agree": 0, "disagree": 0, "too_close_to_tell": 3}, "mean_difference": 0.1, "mean_absolute_difference_as_percent_of_the_mean_size": 7.3, "mean_absolute_difference_in_changes_between_members_as_percent_of_their_mean_size": null}, "rev-vdW-DF2 against r²SCAN+rVV10": {"on_each_member's_sign": {"agree": 3, "disagree": 0}, "on_each_pair's_order": {"agree": 0, "disagree": 0, "too_close_to_tell": 3}, "mean_difference": 0.18, "mean_absolute_difference_as_percent_of_the_mean_size": 13.2, "mean_absolute_difference_in_changes_between_members_as_percent_of_their_mean_size": null}, "ωB97M-V against r²SCAN+rVV10": {"on_each_member's_sign": {"agree": 3, "disagree": 0}, "on_each_pair's_order": {"agree": 0, "disagree": 0, "too_close_to_tell": 3}, "mean_difference": 0.02, "mean_absolute_difference_as_percent_of_the_mean_size": 1.5, "mean_absolute_difference_in_changes_between_members_as_percent_of_their_mean_size": null}, "RPBE against r²SCAN+rVV10": {"on_each_member's_sign": {"agree": 3, "disagree": 0}, "on_each_pair's_order": {"agree": 0, "disagree": 0, "too_close_to_tell": 3}, "mean_difference": 0.75, "mean_absolute_difference_as_percent_of_the_mean_size": 55.0, "mean_absolute_difference_in_changes_between_members_as_percent_of_their_mean_size": null}}}, {"quantity": "the reaction energy, in eV", "methods_and_checks": ["Plane-wave PAW DFT on slabs in the DFT code, with no zero-point terms. A learned potential proposed the structures, r²SCAN+rVV10 converged them, and any other method is a single point on those. This sort of step missed our check against measurements. Against 4 measured apparent activation energies, of silanes with silica's OH and of water with Al–CH₃, with zero-point terms added, r²SCAN+rVV10 was off by 0.27 eV on average (31% of their mean size), and too low in 2. On the same structures the error was 0.26 eV (30%) in HSE06-D3(BJ), 0.28 eV (33%) in rev-vdW-DF2, 0.48 eV (56%) in RPBE. Of 5 differences over 0.3 eV between those cases, r²SCAN+rVV10 had the right sign in 3, and was off by 0.45 eV (55%) on average. One reference was measured in supercritical CO₂, and one is our slope through two measured rates. No barrier of a metal precursor, or on a nitride, was checked. As a rough test of energies, one molecule's ligand exchanges in r²SCAN+rVV10 released this share of a whole cycle's measured heat, which includes the film's condensation: 72% for Al₂O₃. RPBE has no dispersion term, so can put a state that dispersion binds, as it does a large adsorbed molecule, far too high. The methods' agreement is therefore also counted without it."], "members": [{"member": "Hf", "note": "Its own record lists a doubt.", "r²SCAN+rVV10": -0.71, "HSE06-D3(BJ)": -0.63, "rev-vdW-DF2": -0.67, "RPBE": -0.91, "ωB97M-V": -0.69}, {"member": "Sn", "note": "Its own record lists a doubt.", "r²SCAN+rVV10": -0.43, "HSE06-D3(BJ)": -0.34, "rev-vdW-DF2": -0.38, "RPBE": -1.06, "ωB97M-V": -0.34}, {"member": "Zr", "note": "Its own record lists a doubt.", "r²SCAN+rVV10": -0.71, "HSE06-D3(BJ)": -0.64, "rev-vdW-DF2": -0.67, "RPBE": -0.91, "ωB97M-V": -0.71}], "agreement": {"margin": 0.03, "all methods but RPBE": {"on_each_member's_sign": {"agree": 3, "disagree": 0}, "on_each_pair's_order": {"agree": 2, "disagree": 0, "too_close_to_tell": 1}}, "all methods": {"on_each_member's_sign": {"agree": 3, "disagree": 0}, "on_each_pair's_order": {"agree": 0, "disagree": 2, "too_close_to_tell": 1}}, "HSE06-D3(BJ) against r²SCAN+rVV10": {"on_each_member's_sign": {"agree": 3, "disagree": 0}, "on_each_pair's_order": {"agree": 2, "disagree": 0, "too_close_to_tell": 1}, "mean_difference": 0.08, "mean_absolute_difference_as_percent_of_the_mean_size": 13.0, "mean_absolute_difference_in_changes_between_members_as_percent_of_their_mean_size": 7.1}, "rev-vdW-DF2 against r²SCAN+rVV10": {"on_each_member's_sign": {"agree": 3, "disagree": 0}, "on_each_pair's_order": {"agree": 2, "disagree": 0, "too_close_to_tell": 1}, "mean_difference": 0.0433, "mean_absolute_difference_as_percent_of_the_mean_size": 7.0, "mean_absolute_difference_in_changes_between_members_as_percent_of_their_mean_size": 3.6}, "ωB97M-V against r²SCAN+rVV10": {"on_each_member's_sign": {"agree": 3, "disagree": 0}, "on_each_pair's_order": {"agree": 2, "disagree": 0, "too_close_to_tell": 1}, "mean_difference": 0.0367, "mean_absolute_difference_as_percent_of_the_mean_size": 5.9, "mean_absolute_difference_in_changes_between_members_as_percent_of_their_mean_size": 32.1}, "RPBE against r²SCAN+rVV10": {"on_each_member's_sign": {"agree": 3, "disagree": 0}, "on_each_pair's_order": {"agree": 0, "disagree": 2, "too_close_to_tell": 1}, "mean_difference": -0.343, "mean_absolute_difference_as_percent_of_the_mean_size": 55.7, "mean_absolute_difference_in_changes_between_members_as_percent_of_their_mean_size": 153.6}}}]}